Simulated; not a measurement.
{"formula": "V(PO4)Cl", "space_group": "C2/c", "property": "effective masses", "method": {"name": "r²SCAN+U without spin–orbit coupling or phonons, as the bare bands' conductivity masses, averaged over each edge's carriers at 300 K", "program": "The DFT code and BoltzTraP2 26.3.1"}, "notes": ["A carrier's mass is the harmonic mean over directions.", "The distance to the next band is the least at one k-point, among the states within 0.1 eV of the edge.", "The moments are held in their order, which a real crystal may have lost at 300 K. Another order, even of nearly the same energy, can halve or double a heavy mass.", "These masses can depend strongly on the U, and with the same U two codes differed by a quarter in one of our tests. Real carriers in such a crystal may hop as small polarons, which are left out.", "The remaining notes are on the crystal's structure and ground state.", "r²SCAN+U can choose the wrong magnetic order, or give one to a crystal that really has none.", "A U can give moments to a compound with one d electron that really has none, as it does the metal SrVO₃, and VO₂, whose ions really pair."], "caution": "Some of these results are doubtful; see the notes after them.", "values": {"electron_mass_mₑ": 3.3, "electron_masses_by_direction_mₑ": {"at 2° from [101]": 1.2, "at 5° from [10−1]": 18, "along b": 24}, "electron_density_of_states_mass_mₑ": 5.4, "effective_density_of_conduction_states_at_300_K_per_cm3": 3.1e+20, "distance_to_the_next_conduction_band_of_its_spin_eV": 0.0, "hole_mass_mₑ": 6.7, "hole_masses_by_direction_mₑ": {"at 12° from [10−1]": 4.9, "along b": 5.3, "at 14° from [101]": 17}, "hole_density_of_states_mass_mₑ": 11, "effective_density_of_valence_states_at_300_K_per_cm3": 9.6e+20, "distance_to_the_next_valence_band_of_its_spin_eV": 0.0}, "structure": {"cell": {"a": 7.331, "b": 7.47, "c": 7.607, "beta": 112.71}, "sites": [["V", "4c", 0.25, 0.25, 0], ["P", "4e", 0, 0.0864, 0.25], ["O", "8f", 0.0614, 0.2008, 0.1183], ["O", "8f", 0.1719, 0.0412, 0.8672], ["Cl", "4e", 0, 0.5924, 0.25]], "relaxed_in": "r²SCAN+U (U = 1 eV on V)", "starting_structure": "a calculated one, made by putting other elements into a structure from the Materials Project or the Crystallography Open Database and relaxing it with the learned potential PET-OMat"}, "ground_state": {"method": "r²SCAN+U", "program": "dft", "energy_above_hull_meV_per_atom": 33, "magnetic_order": "antiferromagnetic"}, "notes_on_the_results": {"notes": ["The gap of these bands, 1.25 eV, is well under HSE06's, 2.66, but HSE06 can overstate the gaps of such compounds, so either may be the nearer.", "The magnetic cell is twice as large as the crystal's primitive cell. That folds the bands, so the next band can be the same one, brought from another wavevector."], "on_the_method": {"known_error": "We have no test on magnets or on bands as narrow as its electrons' and holes', whose masses depend strongly on the functional and the U, and whose real carriers often hop as small polarons."}}, "run_times": {"this_property": ["r²SCAN+U single point with band energies, 6 runs (28 atoms, 120 k-points, spin-polarised): from 18 s (bands at 1 k-point) to 3.5 min (bands at 320 k-points) on 16 vCPUs, summing to 11 min.", "BoltzTraP2, band interpolation and Boltzmann transport (28 atoms, 12 bands, 553 irreducible k-points): 6 s on 4 vCPUs (Intel Xeon).", "Together these used 2.8 vCPU-hours."]}}